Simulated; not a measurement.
{"formula": "MgHf2Zr6", "space_group": "P-6m2", "property": "Bader charges", "method": {"name": "r²SCAN, with Bader's analysis of an all-electron density by linearised augmented plane waves (LAPW), on the structure that was relaxed by PAW", "program": "The DFT code, after a first analysis in the DFT code", "known_error": "LAPW is used since a first analysis by PAW showed a very flat density between the atoms. There a small change of the density can create, remove or multiply the electrons outside the atoms, and the DFT code warns that even a small error or strain can change an atom's charge by over 1 e. We give no figure for LAPW's own error, and these values are for one functional, one volume and one k-mesh, and for its default basis. A larger basis can still change or remove a faint maximum."}, "notes": ["Sites are numbered by element in the order of the structure's list, and are given only where an element's atoms differ by 0.05 e or more.", "A Bader charge is not an oxidation state: in a salt it's usually smaller, and in an alloy it also counts how the atoms share the space.", "Our own script averages the atoms' charges, and gives any maximum of the density on a bond between two like atoms of a non-metal or metalloid to those atoms.", "Electrons between the atoms, as in an electride, count as an atom's unless the density has a maximum there.", "The values leave out spin–orbit coupling."], "values": {"mean_charges_e": {"Mg": 1.06, "Hf": -0.14, "Zr": -0.07}, "charges_of_unlike_sites_e": {"Zr1": 0.2, "Zr2": 0.12, "Zr3": -0.52}, "mean_basin_volumes_Å3": {"Mg": 11.5, "Hf": 23.6, "Zr": 24.9}, "electrons_outside_the_atoms_per_formula_unit": 0.36}, "structure": {"cell": {"a": 3.206, "c": 23.583}, "sites": [["Mg", "1a", 0, 0, 0], ["Hf", "2h", "1/3", "2/3", 0.3328], ["Zr", "2g", 0, 0, 0.2221], ["Zr", "2g", 0, 0, 0.4371], ["Zr", "2h", "1/3", "2/3", 0.1146]], "relaxed_in": "r²SCAN", "starting_structure": "a calculated one from the Alexandria database"}, "ground_state": {"method": "r²SCAN", "program": "dft", "energy_above_hull_meV_per_atom": 99, "magnetic_order": "none"}, "notes_on_the_results": {"notes": ["The density has maxima away from the nuclei, whose 0.36 electrons per formula unit belong to no atom.", "Those maxima are faint: on the way to a nearby nucleus the density falls by at most 0.017%. The charges of a formula unit's atoms add up to the electrons outside the atoms, and so depend on them too.", "A run by PAW on the same build, with a cutoff of 700 eV, has 0.36 electrons per formula unit outside the atoms, and the same charges within 0.01 e."]}, "run_times": {"this_property": ["r²SCAN single point with Bader charges (9 atoms, 675 k-points): 1.8 min on 4 vCPUs (Intel Xeon).", "r²SCAN all-electron LAPW single point with Bader charges (9 atoms, 675 k-points): 5.0 min on 4 vCPUs (Intel Xeon).", "r²SCAN single point with Bader charges (9 atoms, 675 k-points, 700 eV cutoff): 45 s on 4 vCPUs (Intel Xeon).", "Together these used 30 vCPU-minutes."]}}